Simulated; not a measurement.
{"formula": "Lu0.5Tb0.5VO4", "space_group": "I4_1/amd", "property": "random alloy", "of": {"alloy": "Lu1-xTbxVO4", "x": 0.5}, "method": {"name": "r²SCAN on a special quasirandom cell of 96 atoms, at 0 K and without the entropy of mixing; the gap is HSE06's without spin–orbit coupling, self-consistent on one k-point, plus what a dense mesh adds in the end members, and with degenerate band edges averaged", "program": "Our DFT code, and icet 4.0 for the arrangement", "known_error": "In our tests on 35 oxides of early transition metals to which it gave over 4 eV, HSE06's gap was always wider than the measured one, mostly an edge of absorption, by 1.0 eV on average; in 15 alloys, mostly of tetrahedral semiconductors, its bowing was 0.2 eV off on average."}, "notes": ["A point with no name holds a band edge of an end member, and in the alloy may lie on a valley's slope.", "In our tests two codes' mixing energies differed by up to 1.3 meV per atom, which here would be 0.03 eV in the interaction parameter.", "Holding 4f in the core leaves false steps in volume: in our tests on insulators it was about 2% too large with Pr or Nd and 1 to 2% too small with Dy to Tm, against about 0.5% too large with La, Y or Lu. So the end members' difference in size, and the mixing energy that comes from it, can be far off where that difference is small.", "The distances are means over each shared site's 8 nearest atoms.", "Tb is calculated as trivalent, with its 4f electrons held in the core, so their moment and levels are left out. Its PAW file is pslibrary's, regenerated with an added f projector that was set by agreement with VASP.", "Coordinates of k are in the reciprocal axes of the conventional cell."], "caution": "Some of these results are doubtful; see the notes after them.", "values": {"band_gap_eV": 4.48, "band_gap_with_spin_orbit_eV": null, "gap_type": null, "valence_top_at": "Γ", "conduction_bottom_at": "Γ", "gaps_to_the_conduction_edge_at_other_points_eV": {"near k = (0, 0, 0.2)": 4.64}, "bowing_at_this_x_eV": 0.02, "end_members_gaps_in_this_structure_eV": {"LuVO4": 4.48, "TbVO4": 4.49}, "mixing_energy_meV_per_atom": 1.8, "interaction_parameter_eV_per_shared_site": 0.044, "formation_energy_eV_per_atom": -3.277, "density_g_per_cm3": 5.96, "volume_Å3_per_atom": 13.09, "volume_above_vegards_law_percent": 0.0, "mean_nearest_neighbour_distances_Å": {"Lu–O": 2.34, "Tb–O": 2.37}}, "measured": ["Measured on undoped Lu0.5Tb0.5VO4 (alloy, I41/amd): band gap 3.0 eV (diffuse reflectance)."], "structure": {"origin_choice": 2, "cell": {"a": 7.087, "c": 6.254}, "sites": [[{"Lu": 0.5, "Tb": 0.5}, "4a", 0, 0.75, 0.125], ["V", "4b", 0, 0.25, 0.375], ["O", "16h", 0, 0.0649, 0.2006]], "relaxed_in": "r²SCAN", "starting_structure": "one between the relaxed LuVO4 and TbVO4, both begun in the structure of LuVO4, which is a measured one from the Crystallography Open Database"}, "ground_state": {"method": "r²SCAN", "program": "our DFT code", "energy_above_hull_meV_per_atom": 2}, "notes_on_the_results": {"notes": ["Those differ slightly, which adds to the error of any difference between the runs, and can by itself fail a check.", "The direct and indirect gaps are too close to tell which is the smaller.", "The gap with spin–orbit coupling isn't given, since our DFT code can't add it with the PAW data that hold the 4f electrons of Tb in the core.", "The structure is the supercell's average, in LuVO4's symmetry, and the atoms lie up to 0.05 Å from its sites. A learned potential took the relaxation's first steps, and DFT finished it.", "The formation energy is relative to hcp Lu (ferromagnetic in r²SCAN, unlike the real metal; the moments lower that metal by about 25 meV per Lu atom), hcp Tb (taken without spin, though weak 5d moments would lower that metal by about 20 meV per atom in r²SCAN with 4f frozen), bcc V and O₂ molecules.", "Holding 4f in the core leaves false steps in formation energy from one lanthanide to the next. In our tests against measurement, and relative to La₂O₃, the sesquioxides in plain r²SCAN are bound too weakly by 0.4 eV for each Pr, 0.25 for Nd and 0.1 for Sm, and too strongly by up to 0.1 for Tb to Er and 0.2 for Tm. Gd's and Lu's, with 4f in the valence, are 0.15 and 0.2 too weak on that scale. The steps are smaller in alloys. A frozen 4f shell overstates the lanthanides' contraction. In our r²SCAN tests against measured cells, insulators' volumes were typically 2% too large with Pr or Nd and 1 to 2% too small with Dy to Tm, against 0.5% too large with Y, La or Lu. Tb's filled 4f level can really lie above the anions' bands, and narrow the gap greatly. Tb₂O₃'s measured optical gap is 3.8 eV (quoted by Gillen et al., arXiv:1208.0503), while in our test HSE06 gave 5.1 with Tb's 4f shell frozen."]}, "run_times": {"this_property": ["Our DFT code, r²SCAN single point, 2 runs (12 atoms): 7 s (4×4×4 k-mesh, spin-polarised) and 7 s (256 k-points) on 4 vCPUs.", "Our DFT code, r²SCAN relaxation (12 atoms, 4×4×4 k-mesh, 5 steps): 8 s on 4 vCPUs (AMD EPYC 9R45).", "Our DFT code, r²SCAN single point with band energies, 2 runs (12 atoms, 4×4×4 k-mesh): 4 s (bands at 4 k-points) and 6 s (bands at 60 k-points) on 4 vCPUs (AMD EPYC).", "The learned potential PET-OMat, first guess at the structure, which DFT may not use (12 atoms): 10 s on 4 vCPUs (AMD EPYC).", "Our DFT code, r²SCAN single point, 4 runs (12 atoms): from 7 s (4×4×4 k-mesh) to 11 s (256 k-points) on 4 vCPUs, summing to 35 s.", "Our DFT code, r²SCAN relaxation (12 atoms, 4×4×4 k-mesh, 6 steps): 12 s on 4 vCPUs (AMD EPYC).", "Our DFT code, r²SCAN relaxation (96 atoms, 2×2×2 k-mesh, 5 steps): 61 s on 16 vCPUs (AMD EPYC).", "Our DFT code, r²SCAN single point with band energies, 3 runs (12 atoms, 4×4×4 k-mesh): from 6 s (bands at 9 k-points) to 12 s (bands at 60 k-points) on 4 vCPUs (AMD EPYC), summing to 25 s.", "Our DFT code, r²SCAN single point with band energies (96 atoms, 1 k-point, bands at 5 k-points): 25 s on 16 vCPUs (AMD EPYC).", "The learned potential PET-OMat, relaxations of the shaken end members, with the choice of their supercell (96 atoms): 2.0 min on 4 vCPUs (AMD EPYC).", "Our DFT code, HSE06 single point with band energies, 2 runs (12 atoms, bands at 2 k-points): 9 s (32 k-points) and 13 s (2×2×2 k-mesh) on 16 vCPUs (AMD EPYC).", "Our DFT code, HSE06 single point with band energies, 2 runs (12 atoms, bands at 2 k-points): 23 s (2×2×2 k-mesh) and 28 s (32 k-points) on 16 vCPUs (AMD EPYC).", "icet and the learned potential PET-OMat, search for a special quasirandom structure, and its relaxation to start DFT from (96 atoms): 33 s on 4 vCPUs (AMD EPYC).", "Our DFT code, HSE06 single point with unfolded bands (96 atoms, 1 k-point, bands at 2 k-points): 15 min on 16 vCPUs (AMD EPYC).", "Together these used 4.9 vCPU-hours.", "Its runs, timed or not, include those on its pure end members."]}}